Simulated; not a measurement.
{"formula": "PrBO3", "space_group": "Pnma", "property": "doping limits", "method": {"name": "r²SCAN supercells of the charged native defects, at one k-point, corrected for their size, and set against HSE06's band edges", "program": "VASP 6.6.1, with our DFT code for the band edges and the permittivity, and pydefect 0.10.1 for the correction", "known_error": "Where two crystals' limits differed by 0.75 eV or more, the one with the lower value had reached the higher measured carrier density in 26 of 26 p-type pairs, mostly against three oxides, and 36 of 47 n-type ones, and in wide gaps the limits can be too hopeful by 0.7 eV or more."}, "notes": ["The limits are from vacancies of Pr, B and O; the vacancy of a whole BO₃ ion; interstitial Pr, B and O; the antisites O on Pr, O on B, Pr on O and B on O. Net charges are in brackets, with any spin. With its electrons paired, each is taken at its usual charges, or, if it has none, at growing charges of both signs, up to one that is too great for it, and beyond 4 only as far as its ions' full charges lead. Unpaired electrons are tried where one of those states has a level for them. A listed state needn't be the defect's stable one anywhere in the gap, and at a high charge may include carriers that the host traps beside it. No molecular ion was calculated as an interstitial. The supercell has 80 atoms, and its images lie 10.1 Å apart. There, at one mean-value k-point, away from Γ, VASP relaxed 87 defect structures with PBEsol, and then, with r²SCAN, each defect's best at each charge that it held. A relaxation stops, often at its first step in the second functional, once it is predicted to gain under 4 meV more in the first or 8 meV in the second, and that gain is counted. One that runs out of steps may have up to 50 meV left. The size correction (after Kumagai and Oba) uses a static permittivity of 11.2 to 14.6 by axis.", "A limit is the Fermi level at which the first of these native defects costs nothing, and says nothing of whether a dopant dissolves or is shallow.", "The remaining notes are on the crystal's structure and ground state.", "Pr is calculated as trivalent, with its 4f electrons held in the core, so their moment and levels are left out. Its PAW file is pslibrary's, regenerated with an added f projector that was set by agreement with VASP.", "Pr's filled 4f level can really lie above the anions' bands, and narrow the gap greatly.", "The gap in r²SCAN is usually too narrow, unless a real 4f level lies inside it."], "caution": "The crystal's structure or ground state is in some doubt; see the notes after the results.", "values": {"host_band_gap_eV": 6.34, "p_type_limit_above_valence_band_eV": 0.81, "n_type_limit_below_conduction_band_eV": null, "growth_for_these_limits": "the best for each doping", "are_only_lower_bounds": true}, "structure": {"cell": {"a": 5.799, "b": 5.074, "c": 8.178}, "sites": [["Pr", "4c", 0.2428, 0.25, 0.0846], ["B", "4c", 0.0837, 0.25, 0.7384], ["O", "4c", 0.0992, 0.25, 0.5717], ["O", "8d", 0.0878, 0.0167, 0.8234]], "relaxed_in": "r²SCAN", "starting_structure": "a calculated one from the Materials Project"}, "ground_state": {"method": "r²SCAN", "program": "our DFT code", "energy_above_hull_meV_per_atom": 0, "magnetic_order_without_4f_moments": "none"}, "notes_on_the_results": {"notes": ["Aligned by the mean electrostatic potential, HSE06's valence-band top lies 0.80 eV below r²SCAN's, and its conduction-band bottom 0.31 eV above r²SCAN's, whose gap is 5.24 eV with the supercell's settings. The 4f electrons of Pr are held in the core, so any band edge, level or trapping that they would bring is left out. The chemical potentials are bounded by the crystal's competing phases, calculated in our DFT code with r²SCAN at 0 K, and by O₂ at 1000 K and 1 bar, with free energies from CODATA and the NIST-JANAF tables. Any lower form of its own formula is ignored.", "p-type limit: 0.81 eV, counted from the valence-band top into the gap. With the Fermi level there, the BO₃ vacancy (3+) and interstitial B (3+) cost nothing. This is in the growth that favours p-type doping most, with chemical potentials, counted from the elements at 0 K, of −8.07 eV for Pr, −5.02 eV for B and −1.10 eV for O, in equilibrium with O₂ gas at 1000 K and 1 bar.", "In that growth, with the Fermi level at the valence-band top, the formation energies, in the order in which the donors would pin it, are −2.44 eV for the BO₃ vacancy (3+), −2.44 eV for interstitial B (3+), −1.20 eV for the O vacancy (2+), −1.42 eV for B on O (5+), −0.15 eV for Pr on O (5+), 1.08 eV for B on O (4+, spin 1/2), 0.77 eV for the BO₃ vacancy (2+, spin 1/2), 1.24 eV for interstitial Pr (3+), 2.80 eV for Pr on O (4+, spin 1/2), 3.28 eV for B on O (3+), 2.38 eV for interstitial B (2+, spin 1/2), 5.16 eV for Pr on O (3+), 1.94 eV for the O vacancy (+, spin 1/2), 5.20 eV for interstitial Pr (2+, spin 1/2), 5.77 eV for B on O (2+, spin 1/2), 3.56 eV for O on B (+), 9.10 eV for Pr on O (2+, spin 1/2), 8.31 eV for O on Pr (+, spin 1), 9.53 eV for B on O (+) and 13.98 eV for Pr on O (+). Around the BO₃ vacancy (3+), its 2 nearest B (at first 2.88 to 2.93 Å away) move about 0.1 Å inwards, and its 6 nearest Pr (at first 2.96 to 3.49 Å away) move by 0.1 to 0.3 Å outwards, counted from where the ion's middle was.", "n-type limit: not settled, since the atoms didn't settle around O on Pr (5−) and O on B (5−), which might pin first. The structures that did settle put it at 0.79 eV or more, counted from the conduction-band bottom into the gap. With the Fermi level at that value, the B vacancy (3−) and interstitial O (2−) cost nothing. This is with chemical potentials, counted from the elements at 0 K, of −2.26 eV for Pr, −0.26 eV for B and −4.62 eV for O, in equilibrium with solid PrB₆ from the Materials Project.", "In that growth, with the Fermi level at the conduction-band bottom, the formation energies, in the order in which the acceptors would pin it, are −2.37 eV for the B vacancy (3−), −1.58 eV for interstitial O (2−), −2.25 eV for the Pr vacancy (3−), 0.64 eV for B on O (3−), 0.96 eV for O on Pr (4−, spin 1/2), 1.03 eV for the B vacancy (2−, spin 1/2), 1.32 eV for B on O (2−, spin 1/2), 3.48 eV for O on B (3−), 3.92 eV for O on Pr (3−), 3.23 eV for the Pr vacancy (2−, spin 1/2), 2.74 eV for interstitial O (−, spin 1/2), 6.35 eV for O on B (2−, spin 1/2), 3.46 eV for B on O (−), 7.94 eV for O on Pr (2−, spin 1/2), 9.65 eV for O on B (−) and 12.25 eV for O on Pr (−). For Pr on O (−) and Pr on O (3−) there is only a rough estimate from PBEsol, by which each would pin the Fermi level later. Around the B vacancy (3−), its 3 nearest O (at first 1.37 Å away) move about 0.3 Å outwards.", "HSE06 often falls short in a gap this wide. DD-RSH-CAM, a hybrid whose exact exchange follows the crystal's screening in r²SCAN, puts the band edges 8.0 eV apart, by our DFT code and without spin–orbit coupling. In oxides that is often 0.5 eV or more too wide. With its edges in place of HSE06's, the same defects would give a p-type limit of 2.00 eV. In our tests on four oxides and nitrides, published n-type limits lay within about 0.2 eV of DD-RSH-CAM's, and three p-type ones between the two hybrids'.", "O on Pr (3+), O on Pr (2+), O on B (3+) and O on B (2+) are left out, since each doesn't hold that charge here, and takes electrons from the valence band or from distant atoms. O on B (4−) is left out, since it gave no energy, so a limit may in truth lie deeper in the gap. Whether a defect holds a charge was tested only in PBEsol or r²SCAN, so a state that is left out might be held with the Fermi level between r²SCAN's band edge and HSE06's. A hole or an electron in a wide orbital that is made of a band's own states is taken to move with that band's edge from r²SCAN to HSE06. The formation energies above include that change, which is 0.80 eV for O on Pr (+, spin 1) and 0.80 eV for the Pr vacancy (2−, spin 1/2).", "The remaining notes are on the crystal's structure and ground state.", "Only estimates put some other structures of this formula higher, so one may still be lower. They rest on stored DFT results in VASP's r²SCAN, shifted by a fit to the scale of our DFT code's r²SCAN. Only the shift depends on structures that a learned potential relaxed."]}, "run_times": {"this_property": ["Our DFT code, r²SCAN single point (20 atoms, 36 k-points): 9 s on 4 vCPUs (AMD EPYC).", "Our DFT code, HSE06 single point with band energies (20 atoms, 24 k-points, bands at 1 k-point): 40 s on 16 vCPUs (AMD EPYC).", "Our DFT code, r²SCAN single point with band energies (20 atoms, 90 k-points, bands at 4 k-points): 12 s on 4 vCPUs (AMD EPYC).", "Our DFT code, r²SCAN DFPT Γ-point phonons, permittivity and Born charges with their ground state (20 atoms, 36 k-points, 144-point k-mesh for the field's response in a reduced basis): 3.3 min on 16 vCPUs (AMD EPYC).", "pydefect, finite-size charge corrections, 125 runs: 2 to 4 s each on 4 vCPUs, summing to 4.9 min.", "Our DFT code, r²SCAN DFPT permittivity and Born charges with their ground state (20 atoms, 36 k-points, 144-point k-mesh for the field's response in a reduced basis): 95 s on 16 vCPUs (AMD EPYC).", "Our DFT code, RPA@r²SCAN dielectric matrix at one q-point with its ground state (20 atoms, 2 k-points, 1,004 empty bands, 150 eV screening cutoff): 21 s on 16 vCPUs (Intel Xeon).", "Our DFT code, DD-RSH-CAM single point (20 atoms, 24 k-points): 27 s on 16 vCPUs (AMD EPYC).", "Our DFT code, DD-RSH-CAM's screened stand-in single point with band energies (20 atoms, 24 k-points, bands at 1 k-point): 48 s on 16 vCPUs (Intel Xeon).", "Its runs, timed or not, include those on the perfect crystal, and any on an element, but not those behind its hull of competing phases."]}}